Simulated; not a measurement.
{"formula": "BaAgSF", "space_group": "P4/nmm", "property": "point defect", "of": {"defect": "F on S's site"}, "method": {"name": "r²SCAN supercell at one k-point, searched from several starting structures in PBEsol, relaxed in VASP, given its energies by single points in our DFT code, corrected for its size, and set against HSE06's band edges", "program": "VASP 6.6.1 for the supercells' structures, with our DFT code for their energies, our DFT code for the band edges and the permittivity, and pydefect 0.10.1 for the correction", "known_error": "This sort of defect wasn't checked systematically, but donors' levels deeper than 0.1 eV were 0.4 eV from measured ones on average, and anion vacancies' 0.6 eV; formation energies were 0.5 eV off for Schottky and Frenkel pairs, nearly all in halides, and a like calculation of neutral oxygen vacancies was 0.8 eV off. All those tests but the oxygen vacancies' had VASP's energies for the supercells, and not our DFT code's. The cells weren't relaxed again in our DFT code, which would usually change the energies only slightly. A capture's relaxation and emission peak are more sensitive to that."}, "notes": ["Charges from +1 to −1 were calculated, in a supercell of 48 atoms whose images lie 9.5 Å apart. There, at one mean-value k-point, away from Γ, VASP relaxed eleven defect structures with PBEsol, and then, with r²SCAN, the best at each charge that the defect held. A relaxation stops, often at its first step in the second functional, once it is predicted to gain under 4 meV more in the first or 8 meV in the second, and that gain is counted. One that runs out of steps may have up to 50 meV left. The size correction (after Kumagai and Oba) uses a static permittivity of 12.3 to 17.7 by axis.", "F₂ is taken as no richer than at 1000 K and 1 bar, and all else is at 0 K.", "The remaining notes are on the crystal's structure and ground state.", "r²SCAN puts Cu's and Ag's filled d levels too high, so such a compound's gap is typically 0.6 to 1.1 eV too narrow, and can close."], "caution": "Some of these results are doubtful; see the notes after them.", "structure": {"origin_choice": 2, "cell": {"a": 4.245, "c": 9.37}, "sites": [["Ag", "2a", 0.75, 0.25, 0], ["Ba", "2c", 0.25, 0.25, 0.3339], ["S", "2c", 0.25, 0.25, 0.8239], ["F", "2b", 0.75, 0.25, 0.5]], "relaxed_in": "r²SCAN", "starting_structure": "a calculated one from the Materials Project"}, "values": {"host_band_gap_eV": 2.52, "stable_charges": [1, -1], "further_charges_may_be_stable": true, "transition_levels": [{"charges": "+1/-1", "above_valence_band_eV": 1.44, "below_conduction_band_eV": 1.08}], "formation_energy_with_fermi_level_at_valence_band_top_eV": {"+1": 0.63, "0": 2.15, "-1": 3.51}, "formation_energy_with_fermi_level_in_mid_gap_eV": 1.89, "growth_for_these_energies": {"favours_the_defect": "most", "chemical_potentials_from_elements_at_0_K_eV": {"F": -3.83, "S": -0.38}, "in_equilibrium_with": ["elemental Ag", "solid BaF₂ from the Materials Project"]}, "opposite_growth": {"chemical_potentials_from_elements_at_0_K_eV": {"F": -4.0, "S": -0.11}, "in_equilibrium_with": ["solid BaAg₂S₂ from our own calculations", "solid BaS₂ from the Materials Project"], "adds_to_formation_energy_eV": 0.43}, "capture_of_a_carrier": {"charge_before": -1, "captures": "hole", "zero_phonon_line_eV": 1.36, "relaxation_energy_eV": 0.63, "mean_phonon_energy_meV": 21, "huang_rhys_factor": 29.7, "classical_barrier_to_nonradiative_capture_eV": 0.22, "emission_peak_if_radiative_eV": 0.74, "emission_width_at_300_K_eV": 0.44}}, "ground_state": {"method": "r²SCAN", "program": "our DFT code", "energy_above_hull_meV_per_atom": 0, "magnetic_order": "none"}, "notes_on_the_results": {"notes": ["Aligned by the mean electrostatic potential, HSE06's valence-band top lies 0.47 eV below r²SCAN's, and its conduction-band bottom 0.18 eV above r²SCAN's, whose gap is 1.87 eV with the supercell's settings. Unless it is said below, a deep level stays put while those edges move, so its depth changes by that edge's shift.", "The formation energies and levels are from single points in our DFT code with r²SCAN, at the same k-point, on the structures that VASP relaxed: the perfect cell's and the defect's at charges of +1, 0 and −1. The elements' energies are our DFT code's too, as the chemical potentials are. The structures, the spins, the orbitals that decide which states count and the relaxation that follows a capture are VASP's. So are r²SCAN's own gap and band edges above.", "The level (+1/−1) takes more than one electron at once, but there the charge 0 lies 0.08 eV higher, so near that a negative U isn't shown.", "At a charge of +1, it has 4 Ba at 2.83 to 3.14 Å and 4 F at 2.98 to 3.14 Å, where S had 4 Ag at 2.69 Å and 4 Ba at 3.35 Å (of which 4 Ag are now 3.48 to 3.69 Å away), and lies 0.9 Å off the site. At a charge of −1, it has 4 F at 2.74 to 2.77 Å and 5 Ba at 2.85 to 3.00 Å, where S had 4 Ag at 2.69 Å and 4 Ba at 3.35 Å (of which 4 Ag are now 3.65 to 3.69 Å away), and lies 1.5 Å off the site.", "At a charge of −1 the defect can capture a hole from the valence-band top, which frees 1.36 eV. The atoms then move, by 4.1 amu^½ Å in mass-weighted distance, and give 0.63 eV to phonons, so the emission peaks at 0.74 eV. Of that relaxation, 0.27 eV is the correction for the cell's size, mostly for the ions' polarisation beyond it. The motion and its forces are only those within the cell. By the forces that set off that motion, the phonons' mean energy is 21 meV, and so the Huang–Rhys factor is 30. That makes the band 0.27 eV wide at half its height in the cold, and 0.44 eV at 300 K. The two states' parabolas cross 0.22 eV up, which is the classical barrier to capture without light. Any error in HSE06's gap passes into these energies. This capture is at the level (0/−1), 1.36 eV above the valence-band top and 1.16 eV below the conduction-band bottom. That isn't among the levels above, since the state at a charge of 0 misses being stable by 0.08 eV where it comes nearest. In that state, with one unpaired electron, it has 4 F at 2.84 to 2.87 Å and 5 Ba at 2.87 to 3.28 Å, where S had 4 Ag at 2.69 Å and 4 Ba at 3.35 Å (of which 4 Ag are now 3.61 Å away), and lies 1.3 Å off the site. Stiff modes rule the phonons' mean energy, so the Huang–Rhys factor is a lower bound. In our tests in GaN, this method's emission peaks were 0.15 to 0.9 eV too low.", "Only the nearest neighbours are listed, so longer bonds may be left out. HSE06 often makes so wide a gap too narrow, by a few tenths of an eV or, in the widest, by over 2 eV, so levels may lie further from one edge or both than is given, and one just inside the true gap may be missed. The edges' error also passes into the formation energies of charged states, and of those with a shallow or localised carrier."]}, "run_times": {"this_property": ["Our DFT code, r²SCAN single point (8 atoms, 64 k-points): 4 s on 4 vCPUs (Intel Xeon 6975P-C).", "Our DFT code, HSE06 single point (8 atoms, 64 k-points): 10 s on 16 vCPUs (AMD EPYC).", "Our DFT code, r²SCAN single point with band energies (8 atoms, 147 k-points, bands at 4 k-points): 12 s on 4 vCPUs (Intel Xeon Platinum 8259CL).", "Our DFT code, r²SCAN DFPT Γ-point phonons, permittivity and Born charges with their ground state (8 atoms, 100 k-points, further k-points of its own for the field's response): 27 s on 16 vCPUs (AMD EPYC).", "pydefect, finite-size charge corrections, 11 runs: 2 to 3 s each on 4 vCPUs, summing to 26 s.", "Our DFT code, r²SCAN single point, 4 runs (48 atoms, 1 k-point): from 15 s (charged cell) to 59 s on 4 vCPUs (Intel Xeon), summing to 2.1 min.", "Its runs, timed or not, include those on the perfect crystal, and any on an element, but not those behind its hull of competing phases."]}}